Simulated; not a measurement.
{"formula": "TlNiBr3", "space_group": "Pnma", "property": "relaxed structure and formation energy", "method": {"name": "r²SCAN+U+rVV10 (U = 2.4 eV on Ni)", "program": "our DFT code", "known_error": "On oxides and halides with a U in our tests, it missed measured formation enthalpies by 0.03 eV per atom and volumes by 2% on average. Its competing phases and elements may have used any of our builds. Put on one zero, their energies agreed within 0.13 meV per atom in nine of ten, but about one magnetic run in fifty ended in another state."}, "notes": ["The values with spin–orbit coupling rest on a further run, with no atom moved and the spins started along c. All the others leave it out. In our tests on six compounds, our DFT code and VASP differed by 0.01 eV per atom on average in the coupling's effect on the formation energy.", "The hull is built from a list of measured and predicted phases of these elements, in the same method. Most of those were relaxed by a learned potential and then loosely by DFT, which in a few left the potential's cell as it was.", "The energies of the metals with a U, and of O₂, F₂ and Cl₂, each have a shift that is fitted to measured formation enthalpies.", "A label such as Br1 counts that element's sites, in the structure's order.", "The formation energy is relative to hcp Tl, Ni's fitted energy and solid Br₂.", "Our list of phases has no other structure of this formula, so none was compared.", "Its gap is called direct or indirect in the zone of the magnetic cell, which is twice as large as the crystal's primitive cell and folds its bands.", "In our tests on five chlorides and bromides, the gap in r²SCAN with a U was up to 1.5 eV too narrow.", "r²SCAN+U+rVV10 can choose the wrong magnetic order, or give one to a crystal that really has none."], "structure": {"cell": {"a": 9.172, "b": 3.814, "c": 15.07}, "sites": [["Tl", "4c", 0.0586, 0.25, 0.1732], ["Ni", "4c", 0.3451, 0.25, 0.9468], ["Br", "4c", 0.2284, 0.25, 0.7963], ["Br", "4c", 0.3205, 0.25, 0.5008], ["Br", "4c", 0.4762, 0.25, 0.0986]], "relaxed_in": "r²SCAN+U+rVV10 (U = 2.4 eV on Ni)", "before_relaxation": {"source": "a calculated one from the Open Quantum Materials Database", "space_group": "Pnma", "cell": {"a": 9.262, "b": 3.855, "c": 15.435}, "sites": [["Tl", "4c", 0.066, 0.25, 0.1743], ["Ni", "4c", 0.3466, 0.25, 0.9495], ["Br", "4c", 0.2282, 0.25, 0.8035], ["Br", "4c", 0.3157, 0.25, 0.5014], ["Br", "4c", 0.4811, 0.25, 0.0948]]}}, "values": {"formation_energy_eV_per_atom": -0.778, "energy_above_hull_meV_per_atom": 3, "band_gap_eV": 1.9, "gap_is_direct": false, "least_direct_gap_eV": 1.92, "density_g_per_cm3": 6.34, "volume_Å3_per_atom": 26.36, "magnetic_order": "antiferromagnetic", "kind_of_order_is_decided_in_this_method": true, "net_moment_μB_per_formula_unit": 0.0, "formation_energy_with_spin_orbit_eV_per_atom": -0.741, "band_gap_with_spin_orbit_eV": 1.85, "dimensions_of_bonding": 3, "is_polar": false, "nearest_neighbours_Å": {"Ni–Br": 2.51, "Tl–Br": 3.28}, "neighbours": {"Tl": "8 Br at 3.28 to 3.52 Å [1 more Br at 3.99 Å]", "Ni": "6 Br at 2.51 to 2.61 Å [NiBr₆ octahedron, angles 85 to 96°]", "Br1": "1 Ni at 2.51 Å and 4 Tl (2 at 3.28 and 2 at 3.30 Å)", "Br2": "2 Ni at 2.57 Å (96° apart) and 3 Tl at 3.41 Å", "Br3": "3 Ni (1 at 2.58 and 2 at 2.61 Å) and 1 Tl at 3.52 Å"}, "shortest_distances_of_other_pairs_Å": {"Ni–Ni": 3.78, "Tl–Tl": 3.81}, "lowest_mixture_of_other_formulas": [{"formula": "NiBr2", "space_group": "R-3m", "share_of_atoms": 0.6, "formation_energy_eV_per_atom": -0.666, "structure_is_from": "the Materials Project"}, {"formula": "TlBr", "space_group": "Pm-3m", "share_of_atoms": 0.4, "formation_energy_eV_per_atom": -0.954, "structure_is_from": "the Materials Project"}], "energy_above_that_mixture_meV_per_atom": 3}, "notes_on_the_results": {"notes": ["DFT reaches this structure both by itself and after a learned potential has taken the relaxation's first steps. No distortion of lower symmetry was looked for, except any that an order of spins or orbitals brings, so the crystal may be unstable against one.", "Through its 8 Br, Tl shares faces with 2 Tl, edges with 4 Tl and 5 Ni, and corners with 4 Tl and 3 Ni. Through its 6 Br, Ni shares edges with 5 Tl and 4 Ni, and corners with 3 Tl.", "Occupations of the d shells' natural orbitals, out of 1 for each spin, with U = 2.4 eV on Ni: Ni, majority 1.00 × 5 and minority 1.00 × 3, 0.20, 0.19."]}, "run_times": {"relaxation_and_ground_state": ["The learned potential PET-OMat, first guess at the structure, which DFT may not use (20 atoms): 12 s on 4 vCPUs (AMD EPYC).", "Our DFT code, r²SCAN+U+rVV10 single point, 7 runs (20 atoms): from 17 s (16 k-points, light settings) to 41 s (24 k-points, spin-polarised, light settings) on 4 vCPUs (Intel Xeon), summing to 3.6 min.", "Our DFT code, r²SCAN+U+rVV10 single point, 7 runs (spin-polarised, light settings): from 7 s (20 atoms, 16 k-points) to 20 s (40 atoms, 8 k-points) on 16 vCPUs, summing to 85 s.", "Our DFT code, r²SCAN+U+rVV10 relaxation, 6 runs (spin-polarised): from 18 s (20 atoms, 12 k-points, 4 steps) to 2.0 min (40 atoms, 40 k-points, 2 steps) on 16 vCPUs (Intel Xeon), summing to 5.2 min.", "Our DFT code, r²SCAN+U+rVV10 single point with band energies, 4 runs (40 atoms, spin-polarised): from 62 s (8 k-points, bands at 13 k-points) to 2.4 min (40 k-points, bands at 30 k-points) on 16 vCPUs, summing to 5.6 min.", "Our DFT code, r²SCAN+U+rVV10+SOC single point with band energies (40 atoms, 8 k-points, bands at 13 k-points): 2.6 min on 16 vCPUs (Intel Xeon).", "Together these used 4.2 vCPU-hours."]}}